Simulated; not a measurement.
{"formula": "Er2Fe2Si2C", "space_group": "C2/m", "property": "relaxed structure and formation energy", "method": {"name": "r²SCAN", "program": "our DFT code", "known_error": "On magnetic metals in our tests, it missed measured formation enthalpies by 0.08 eV per atom and volumes by 2% on average. Its competing phases and elements may have used one too. Put on one zero, their energies agreed within 0.13 meV per atom in nine of ten, but about one magnetic run in fifty ended in another state."}, "notes": ["A learned potential took the relaxation's first steps, and DFT finished it. No distortion of lower symmetry was looked for, except any that an order of spins or orbitals brings, so the crystal may be unstable against one.", "The hull is built from a list of measured and predicted phases of these elements, in the same method. Most of those were relaxed by a learned potential and then loosely by DFT, which in a few left the potential's cell as it was.", "The states at the Fermi level are averaged over about 0.1 eV.", "Our list of phases has no other structure of this formula, so none was compared.", "Er is calculated as trivalent, with its 4f electrons held in the core, so their moment and levels are left out. Its PAW file is pslibrary's, regenerated with an added f projector that was set by agreement with VASP.", "Holding 4f in the core leaves false steps in formation energy from one lanthanide to the next. The energy above the hull mostly cancels these steps. r²SCAN puts the magnetic metals Cr, Fe and Co too low in energy beside many of their compounds, so one that has been made can seem unstable, most of all where that element is among its competing phases. In our tests, the formation energies of CoSb, Co₂P, Zr₂Co, HfCo₂, FeGe, FeSi and Cr₃Si lay about 0.1 to 0.2 eV per atom above measured ones, but those of Pt's alloys with Cr or Fe (CrPt₃, FePt, FePt₃ and Fe₃Pt) lay about as far below. A frozen 4f shell overstates the lanthanides' contraction. In our r²SCAN tests against measured cells, insulators' volumes were typically 2% too large with Pr or Nd and 1 to 2% too small with Dy to Tm, against 0.5% too large with Y, La or Lu.", "r²SCAN can give a metal moments that are too large, or that the real one lacks, and can choose the wrong order."], "caution": "Some of these results are doubtful; see the notes after them.", "structure": {"cell": {"a": 10.488, "b": 3.898, "c": 6.713, "beta": 129.24}, "sites": [["Er", "4i", 0.4414, 0, 0.1746], ["Fe", "4i", 0.202, 0, 0.3046], ["Si", "4i", 0.1572, 0, 0.6046], ["C", "2a", 0, 0, 0]], "relaxed_in": "r²SCAN", "before_relaxation": {"source": "a calculated one from the Materials Project", "space_group": "C2/m", "cell": {"a": 10.436, "b": 3.878, "c": 6.644, "beta": 129.5}, "sites": [["Er", "4i", 0.4419, 0, 0.1758], ["Fe", "4i", 0.2018, 0, 0.3069], ["Si", "4i", 0.1609, 0, 0.6067], ["C", "2a", 0, 0, 0]]}}, "values": {"formation_energy_eV_per_atom": -0.641, "energy_above_hull_meV_per_atom": 0, "band_gap_eV": 0.0, "states_at_fermi_level_per_eV_per_atom": 0.34, "unenhanced_sommerfeld_coefficient_mJ_per_K2_per_mol_of_atoms": 0.8, "density_g_per_cm3": 8.04, "volume_Å3_per_atom": 15.18, "magnetic_order_without_4f_moments": "antiferromagnetic", "kind_of_order_is_decided_in_this_method": true, "net_moment_without_4f_moments_μB_per_formula_unit": 0.0, "dimensions_of_bonding": 3, "is_polar": false, "nearest_neighbours_Å": {"Fe–C": 1.79, "Fe–Si": 2.28, "Er–C": 2.54}, "neighbours": {"Er": "2 C at 2.54 Å (100° apart), 5 Si (4 at 3.00 and 1 at 3.02 Å), 6 Fe at 3.00 to 3.21 Å and 4 Er (1 at 3.26, 2 at 3.68 and 1 at 3.71 Å) [1 more Si at 3.47 Å]", "Fe": "1 C at 1.79 Å, 3 Si (2 at 2.28 and 1 at 2.34 Å), 2 Fe at 2.89 Å and 6 Er at 3.00 to 3.21 Å", "Si": "3 Fe (2 at 2.28 and 1 at 2.34 Å), 1 Si at 2.64 Å and 5 Er (4 at 3.00 and 1 at 3.02 Å) [1 more Er at 3.47 Å]", "C": "2 Fe at 1.79 Å (180° apart) and 4 Er at 2.54 Å [CFe₂Er₄ octahedron, angles 80 to 100°]"}, "lowest_mixture_of_other_formulas": [{"formula": "ErFe2SiC", "space_group": "Cmcm", "share_of_atoms": 0.714, "formation_energy_eV_per_atom": -0.475, "structure_is_from": "the Materials Project"}, {"formula": "ErSi", "space_group": "Pnma", "share_of_atoms": 0.286, "formation_energy_eV_per_atom": -0.902, "structure_is_from": "the Materials Project"}], "energy_above_that_mixture_meV_per_atom": -44}, "measured": ["The measured magnetic order of its Er atoms is antiferromagnetic, by neutron powder diffraction, on a polycrystal, at low temperature (Susilo et al., Physical Review B, 2019). The calculation holds the 4f electrons of Er in the core, and so leaves out their moments.", "The measured Néel temperature of its Er atoms is 4.8 K, on a polycrystal (Susilo et al., Physical Review B, 2019). The calculation holds the 4f electrons of Er in the core, and so leaves out their moments.", "A real order can be non-collinear, or repeat over a longer distance than any of the few arrangements that are calculated."], "notes_on_the_results": {"notes": ["The formation energy is relative to hcp Er (taken without spin, though weak 5d moments would lower it by about 20 meV per atom), ferromagnetic bcc Fe, diamond Si and graphite.", "The relaxed crystal is itself among the listed phases, one from the Materials Project, and the Materials Project or the COD lists a sample in its space group.", "In its magnetic order, a distortion shifts atoms by up to 0.01 Å, which is averaged out in the structure that is given."]}, "run_times": {"relaxation_and_ground_state": ["The learned potential PET-OMat, first guess at the structure, which DFT may not use (7 atoms): 10 s on 4 vCPUs (AMD EPYC).", "Our DFT code, r²SCAN single point, 10 runs (7 atoms): from 7 s (96 k-points, spin-polarised) to 31 s (360 k-points, spin-polarised, light settings) on 4 vCPUs, summing to 2.8 min.", "Our DFT code, r²SCAN single point, 17 runs: from 9 s (14 atoms, 180 k-points, spin-polarised, light settings) to 38 s (14 atoms, 576 k-points, spin-polarised) on 16 vCPUs (AMD EPYC), summing to 4.9 min.", "Our DFT code, r²SCAN relaxation, 5 runs: from 8 s (7 atoms, 360 k-points, 7 steps) to 34 s (14 atoms, 192 k-points, spin-polarised, 7 steps) on 16 vCPUs (AMD EPYC), summing to 1.7 min.", "Our DFT code, r²SCAN single point with band energies (14 atoms, 576 k-points, bands at 524 k-points, spin-polarised): 63 s on 16 vCPUs (AMD EPYC).", "Together these used 2.2 vCPU-hours."]}}